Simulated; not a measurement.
{"formula": "Na2WO4", "space_group": "Fd-3m", "property": "the electronic and static permittivities, Born charges and optical vibrations at Γ", "method": {"name": "the dielectric response, starting from the crystal as relaxed in revPBE+D3", "program": "our DFT code", "run_in": "revPBE+D3", "as_run": ["Our DFT code calculated the response to a field and the vibrations at Γ by perturbation theory in revPBE+D3, for the relaxed crystal."], "by_quantity": ["birefringence: revPBE+D3, of the electrons alone, at long wavelengths; in size", "refractive index: revPBE+D3, of the electrons alone, at long wavelengths"], "in_general": "Perturbation theory gives the electronic permittivity and, except in most magnets, the Born charges. Where it can't take the ground state's functional, another stands in. Harmonic vibrations give the ions' part. Against measurements, r²SCAN's electronic permittivity was typically 5% off (HSE06's 2%), at worst 31% high or 66% low, and the top frequency 3%. Across 120 crystals, r²SCAN's static permittivity was typically 4% off below 20, and 21% above. Our DFT code gives the electrons' response and force constants. A repeat uses VASP. Our own scripts take slopes where runs give only forces or Berry phases, impose symmetry and sum rules, find the modes, and apply Gonze and Lee's formulas."}, "notes": ["Our DFT code calculated the response to a field and the vibrations at Γ by perturbation theory in revPBE+D3, for the relaxed crystal."], "values": {"electronic_permittivity": 2.8, "static_permittivity": 5.8, "refractive_index": 1.673, "birefringence": 0, "lowest_optical_vibration_at_Γ_in_cm⁻¹": 94, "highest_vibration_at_Γ_without_the_longitudinal_shift_in_cm⁻¹": 917, "highest_vibration_at_Γ_with_the_longitudinal_shift_in_cm⁻¹": 917}, "structure": {"origin_choice": 2, "cell": {"a": 9.149}, "sites": [["Na", "16c", 0, 0, 0], ["W", "8b", 0.375, 0.375, 0.375], ["O", "32e", 0.2617, 0.2617, 0.2617]], "relaxed_in": "revPBE+D3", "starting_structure": "a measured one from the Crystallography Open Database"}, "notes_on_the_results": {"notes": ["Electronic permittivity ε∞, with the ions held: 2.80. Well below the gap and above the vibrations, the mean gives a refractive index of 1.673.", "Born charges in e, as means over directions: Na +1.25 (principal values +0.79, +1.48 and +1.48), W +3.17, O −1.42 (principal values −2.50, −0.88 and −0.88).", "Static permittivity, with the ions free and the cell held: 5.80. Of the 3.00 that the ions add to the mean, 1.14 comes from the vibration at 226 cm⁻¹ (kinetic energy 95% Na), 0.73 from that at 164 cm⁻¹ (80% Na and 16% W) and 0.68 from that at 293 cm⁻¹ (83% O). The polar vibrations' mean frequency, weighted by what each adds and taken over inverse squares, is 227 cm⁻¹.", "Optical vibrations at Γ, without the longitudinal shift, in cm⁻¹: 94 (×3), 122 (×3), 164* (×3), 172 (×3), 201 (×2), 226* (×3), 243 (×3), 282, 293* (×3), 308 (×2), 373 (×3), 380 (×2), 799 (×3), 813* (×3), 912, 917. Those marked * are infrared-active. The lowest one's kinetic energy is 83% W and 17% O, and the highest one's 100% O. With the field that a long polar wave brings, the polar vibrations reach 881 cm⁻¹ at most, so the highest frequency is still the 917 of one that isn't polar."]}, "run_times": {"this_calculation": ["Our DFT code, revPBE+D3 DFPT Γ-point phonons, permittivity and Born charges with their ground state (14 atoms, 4×4×4 k-mesh): 58 s on 4 vCPUs (AMD EPYC)."]}}